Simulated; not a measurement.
{"formula": "Na4Cd3PaO8", "space_group": "R-3m", "property": "magnetic ordering temperature, exchange couplings and magnons", "method": {"name": "r²SCAN linear response, with a classical Monte Carlo", "program": "The DFT code and UppASD 6.0.2"}, "notes": ["These values belong to the calculated collinear order, which may well not be the real one, and another order would have others.", "The spins are turned slightly, with all the electrons free to relax, and the energy is mapped on E = −Σ J e·e over pairs of unit vectors, so a positive J favours parallel spins.", "The Curie–Weiss temperature is much rougher than an ordering temperature, and can have the wrong sign where couplings compete.", "A coupling's neighbours are the number of such pairs that an atom of its first site has, on average.", "An element's sites are numbered as they come in the structure.", "The values leave out spin–orbit coupling.", "The remaining notes are on the crystal's structure and ground state.", "Few compounds of Pa have been made, so a missing competing phase is likelier than usual.", "Without a U, r²SCAN can turn an insulating oxide or halide with moments into a metal.", "r²SCAN can give a metal moments that are too large, or that the real one lacks, and can choose the wrong order."], "caution": "Some of these results are doubtful; see the notes after them.", "structure": {"cell": {"a": 6.667, "c": 16.617}, "sites": [["Na", "3a", 0, 0, 0], ["Na", "9e", 0.5, 0, 0], ["Cd", "9d", 0.5, 0, 0.5], ["Pa", "3b", 0, 0, 0.5], ["O", "6c", 0, 0, 0.2361], ["O", "18h", 0.1556, 0.8444, 0.5765]], "relaxed_in": "r²SCAN", "starting_structure": "a calculated one from the Alexandria database"}, "values": {"curie_temperature_K": 135, "mean_field_temperature_K": 238, "curie_weiss_temperature_K": 238, "model_keeps_the_order": true, "magnon_bandwidth_meV": 441, "spin_wave_stiffness_meV_Å2": 533, "exchange_stiffness_pJ_per_m": 1.0, "mean_spins_with_what_they_induce_μB": {"O1": 0.5}, "chief_couplings": [{"pair": "O1–O1", "distance_Å": 4.49, "neighbours": 3, "J_meV": 17.3}, {"pair": "O1–O1", "distance_Å": 6.67, "neighbours": 6, "J_meV": 1.3}, {"pair": "O1–O1", "distance_Å": 6.74, "neighbours": 6, "J_meV": 0.15}, {"pair": "O1–O1", "distance_Å": 8.04, "neighbours": 3, "J_meV": -0.7}, {"pair": "O1–O1", "distance_Å": 10.44, "neighbours": 6, "J_meV": 0.8}]}, "ground_state": {"method": "r²SCAN", "program": "dft", "energy_above_hull_meV_per_atom": 40, "magnetic_order": "ferromagnetic", "kind_of_order_is_decided_in_this_method": false}, "notes_on_the_results": {"notes": ["No d or f shell in it has a moment of over 0.25 μB, so the model takes the atoms with the largest moments for its spins. Such moments needn't act as rigid spins, so its temperatures may be far off.", "An oxide or a halide without a gap is often a false metal, whose couplings can be far from the real crystal's.", "In this calculation it is a metal.", "All of one atom's couplings add up to: O1 +61.6 meV. The model fades them out between 12 and 24 Å, and each sum is of the faded ones, though the chief couplings are given whole.", "In the model this order is stable against every small turn, so no spiral, canting or other order lies lower.", "Moments this small change their size as they turn, which the model leaves out, so the temperatures may be wrong by a factor of two or more.", "The magnons are from linear spin-wave theory without anisotropy. Their stiffness is the geometric mean of three principal values that run from 110 to 1200 meV Å². The higher magnons would be broadened by the electrons' spin flips. The model holds these small moments at a fixed size, so its magnons may be far off.", "The response is on a k-mesh of 432 points, with a smearing of 0.1 eV.", "A metal's distant couplings converge slowly. In our test on 142 metals of up to 16 atoms, by the force theorem, a k-mesh 1.5 times as fine, with the couplings faded out by 36 Å, changed the mean-field temperature by a median 1%. It changed those stiffnesses and magnon speeds that we would give as values by a median 3%, and one in ten by over 14%, and it reversed the order's stability against small turns in 9 of the metals.", "The remaining notes are on the crystal's structure and ground state.", "The magnetic order is undecided, since the lowest states are too close to rank with confidence.", "The ground state's Fermi level lies about 0.2 eV below a gap of about 2.7 eV, with 1 hole between them for every 16 atoms.", "Spin–orbit coupling takes the ground state's density of states at the Fermi level from 0.23 to 0.30 per eV per atom."]}, "run_times": {"this_property": ["r²SCAN single point (16 atoms, 4×4×4 k-mesh, spin-polarised, light settings): 15 s on 4 vCPUs (Intel Xeon).", "r²SCAN single point with exchange couplings (16 atoms, 432 k-points, spin-polarised): 9.2 min on 8 vCPUs (Intel Xeon).", "UppASD, classical Heisenberg Monte Carlo temperature scan with the model's ground state and spin waves (2 spins and 508 couplings per cell, supercells of some thousands of spins): 3.2 min on 2 vCPUs (AMD EPYC).", "Together these used 81 vCPU-minutes."]}}